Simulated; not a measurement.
{"formula": "Y2MnRh4P3", "space_group": "P-4m2", "property": "magnetic ground state among collinear orders", "method": {"name": "r²SCAN", "program": "dft", "known_error": "On metals of V to Ni other than oxides and halides in our tests, it told rightly whether a magnet has a net moment or is an antiferromagnet in 82 of 96, made strong magnets' net moments 14% too large on average, and gave moments to 13 of 22 that have no magnetic order. Its competing phases and elements may have used any of our builds. Put on one zero, their energies agreed within 0.13 meV per atom in nine of ten, but about one magnetic run in fifty ended in another state."}, "notes": ["The moments are spins alone, and a site's is that within a sphere whose radius is about 0.4 of its atom's shortest bond.", "A label such as Rh2 counts that element's sites, in the structure's order.", "Plain r²SCAN's moments in the antiferromagnetic metals that we tested were about right where the measured ones are large, but 1 to 2 μB too high where those are about 2 μB or less. Plain r²SCAN also gives moments, small or large, to many metals that have no magnetic order."], "caution": "Some of these results are doubtful; see the notes after them.", "structure": {"cell": {"a": 4.013, "c": 9.968}, "sites": [["Y", "2g", 0, 0.5, 0.2542], ["Mn", "1a", 0, 0, 0], ["Rh", "1c", 0.5, 0.5, 0.5], ["Rh", "1d", 0, 0, 0.5], ["Rh", "2g", 0, 0.5, 0.8655], ["P", "1b", 0.5, 0.5, 0], ["P", "2g", 0, 0.5, 0.6373]], "relaxed_in": "r²SCAN", "starting_structure": "a calculated one from the Alexandria database"}, "values": {"magnetic_order": "antiferromagnetic", "kind_of_order_is_decided_in_this_method": true, "net_moment_μB_per_formula_unit": 0.0, "site_moments_μB": {"Mn": [3.44, -3.44], "Rh2": [0.03, -0.03]}, "list_of_orders": [{"order": "the ground state's order (spins opposed in all of the Mn–Mn pairs at 3.97 Å and none at 10.21 Å)", "energy_meV_per_magnetic_atom": -124}, {"order": "spins opposed in all of the Mn–Mn pairs at 3.97 Å and half at 10.21 Å", "energy_meV_per_magnetic_atom": -122}, {"order": "spins opposed in all of the Mn–Mn pairs at 3.97 Å and all at 10.21 Å", "energy_meV_per_magnetic_atom": -103}, {"order": "spins opposed in 3/4 of the Mn–Mn pairs at 3.97 Å and none at 10.21 Å", "energy_meV_per_magnetic_atom": -87}, {"order": "parallel spins", "energy_meV_per_magnetic_atom": 0}]}, "ground_state": {"method": "r²SCAN", "program": "dft", "energy_above_hull_meV_per_atom": 44}, "notes_on_the_results": {"notes": ["By their coarse meshes of k-points, the list's energies can be several meV off.", "Spins are opposed in all of the Mn–Mn pairs at 4.01 Å and in none at 5.68 Å. The spins form alternating (110) layers, 2.8 Å apart.", "This is the lowest state found from eight collinear starts. The list's distances and energies, per Mn, are from rougher runs with fewer k-points, on the structure relaxed from parallel spins. With the two compared states relaxed and with the full k-points, this state lies 170 meV per Mn below parallel spins. The list leaves out further states, from −77 up."]}}